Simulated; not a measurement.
{"material": "amorphous Hf₉₃Al₇ oxynitride with 50% N", "nominal_atomic_percent": {"Al": 2.72, "Hf": 36.16, "N": 30.56, "O": 30.56}, "how_its_cells_were_made": "The learned potential PET-MAD-S 1.6 cooled 6 melts of about 100 atoms (starting temperature 4400 to 4500 K) at 98 to 99 K/ps, with its pressure corrected to DFT's, to 45% of their starting temperature, and then to 300 K in a few ps. VASP, in r²SCAN+rVV10 without spin, then relaxed each glass's atoms and volume at 0 K. Springs kept the hot anions from pairing. So fast a quench leaves more disorder than a real glass has, and the composition may really crystallise or unmix.", "remarks": ["Some of these results are doubtful; see the notes after them."], "cell": "Number 1 of 5. One cell's values scatter about the glass's.", "atoms_in_the_cell": {"Al": 3, "Hf": 36, "N": 31, "O": 30}, "structure": {"method": "A learned potential's quench, last relaxed in r²SCAN+rVV10 by our DFT code.", "cubic_cell_side_angstrom": 10.889, "positions_angstrom": {"Al": [[9.38, 8.58, 8.24], [1.0, 2.23, 8.4], [4.36, 3.23, 2.65]], "Hf": [[0.48, 10.38, 9.79], [9.05, 6.15, 10.46], [3.81, 9.22, 6.55], [2.56, 1.41, 0.43], [0.97, 2.57, 3.22], [3.85, 6.58, 2.26], [2.89, 1.66, 5.4], [3.84, 1.28, 8.41], [0.17, 10.46, 2.89], [6.0, 6.49, 9.94], [1.27, 7.74, 4.27], [8.39, 10.3, 5.62], [6.09, 3.66, 8.12], [8.23, 9.84, 0.33], [9.82, 4.86, 2.46], [8.11, 1.96, 2.72], [9.89, 2.49, 0.35], [9.26, 7.02, 5.59], [7.84, 3.62, 5.56], [0.63, 10.56, 6.16], [9.45, 4.51, 8.1], [3.58, 9.2, 9.71], [3.06, 4.47, 8.27], [8.8, 7.78, 2.64], [8.75, 1.09, 8.24], [6.11, 7.97, 4.57], [1.2, 4.69, 10.85], [4.23, 4.41, 5.24], [5.27, 9.61, 1.53], [0.91, 7.84, 1.1], [5.81, 0.86, 4.4], [6.61, 9.53, 8.59], [0.75, 4.71, 5.65], [1.04, 7.4, 8.06], [5.99, 1.37, 0.28], [6.75, 4.82, 2.03]], "N": [[1.34, 0.72, 4.26], [8.76, 10.01, 9.26], [8.42, 3.56, 1.27], [10.01, 9.01, 1.19], [0.35, 3.59, 1.48], [8.1, 3.0, 7.7], [0.21, 9.34, 7.94], [8.22, 8.51, 6.79], [10.1, 9.52, 4.59], [10.44, 6.71, 3.56], [1.85, 1.08, 7.14], [7.67, 1.59, 4.82], [5.52, 2.08, 9.38], [4.65, 10.31, 8.11], [1.61, 8.89, 2.64], [4.24, 0.47, 1.02], [2.14, 3.46, 4.75], [9.97, 1.37, 2.58], [4.61, 2.48, 4.3], [4.04, 2.95, 7.13], [9.95, 6.84, 8.68], [9.35, 5.06, 6.11], [10.17, 4.25, 10.0], [10.52, 1.41, 9.35], [8.25, 6.19, 1.56], [2.45, 0.12, 9.64], [7.76, 6.96, 4.25], [2.25, 3.01, 9.68], [6.12, 4.41, 6.16], [4.86, 4.99, 3.23], [6.2, 10.11, 10.59]], "O": [[5.45, 5.99, 0.87], [7.48, 5.17, 9.27], [6.44, 0.63, 2.5], [2.7, 5.32, 6.51], [10.71, 6.13, 0.77], [4.83, 8.19, 3.07], [2.88, 8.24, 8.08], [1.78, 5.81, 9.17], [5.7, 3.07, 1.48], [4.19, 10.86, 5.36], [1.99, 9.08, 5.69], [7.65, 7.72, 10.17], [2.67, 6.43, 3.95], [7.94, 4.07, 3.58], [2.3, 6.11, 1.08], [4.94, 7.71, 6.09], [10.56, 3.84, 4.1], [8.14, 1.04, 0.46], [0.53, 6.81, 6.15], [0.48, 3.69, 7.42], [9.75, 0.64, 6.61], [4.82, 5.11, 8.95], [1.53, 8.56, 10.25], [7.21, 0.12, 7.28], [7.24, 8.98, 1.99], [4.09, 8.28, 0.59], [2.79, 2.79, 1.99], [5.28, 7.99, 8.95], [6.65, 9.83, 4.68], [0.9, 0.49, 0.94]]}}, "density": {"method": "The volume that VASP's r²SCAN+rVV10 gave after the learned potential's quench.", "known_error": "It was 4% from the measured density (root mean square) in 45 oxide glasses and dense films.", "g_per_cm3": 9.54}, "thermal_conductivity": {"method": "Calculated by the harmonic theory of Allen and Feldman, in r²SCAN+rVV10 without spin, by our plane-wave PAW DFT code. That relaxed the cell's atoms again at its volume, to 0.003 eV/Å, and found its force constants by perturbation theory, at 500 eV and Γ. They were interpolated to 4×4×4 wavevectors, with the long-ranged forces of the Born charges. A mode's diffusivity sums its couplings to the others by the heat flux, and we gave that sum's delta function a Gaussian's standard deviation of 1.1 meV, which is four spacings of the lower half of the modes. The modes have Bose–Einstein statistics, and the structure is frozen at every temperature. Anharmonicity, the long free paths of sound waves, any electrons' heat and a film's interfaces are left out.", "known_error": "It usually reads low, and it failed its check on films. For about 55 bulk oxide glasses at room temperature, it gave a median 0.8 of the measured value, and 0.65 to 1.1 for eight in ten. About a quarter of those were measured as diffusivities, which we multiplied by our own heat capacities. For 19 oxide and nitride films the median was 0.8 too, but that range was 0.5 to 1.6, and it predicted the changes between one laboratory's films no better than assuming none. In–Zn and In–Ga–Zn oxides read 0.45 to 0.75, and no oxide of Hf or Zr could be checked. Other temperatures are nearly unchecked, and the cold values can be much lower still, as Si₃N₄'s was at 100 K.", "at_300_k_w_per_m_k": 0.756, "along_x_y_and_z_at_300_k_w_per_m_k": [0.781, 0.715, 0.772], "by_temperature_w_per_m_k": {"100 K": 0.391, "150 K": 0.519, "200 K": 0.621, "250 K": 0.698, "300 K": 0.756, "400 K": 0.83, "500 K": 0.872, "600 K": 0.898}}, "dielectric_response": {"method": "Perturbation theory in r²SCAN+rVV10 by our DFT code, on a shifted 2×2×2 mesh, with the ions' part from the harmonic modes at Γ. One soft mode can dominate that part in a cell.", "known_error": "These weren't themselves checked against measurements. In 356 oxide cells both constants were a median 2% above those of a method in VASP, whose static constant erred by about 25% against measured oxides. That one was 1.6 to 1.8 times too high for five of nine films with much La or Zr, and only 0.4 to 0.6 of the four highest measured constants, those of Nb₂O₅, SrTa₂O₆, LaLuO₃ and a bismuth borate.", "electronic_dielectric_constant": 5.87, "static_dielectric_constant": 25.4, "mean_born_charges_e": {"Al": 2.74, "Hf": 4.88, "N": -3.31, "O": -2.7}}, "notes_on_the_results": {"remarks": ["1 of the 6 melts ended with crystallites or stacked layers, and is left out."]}, "run_times": ["r²SCAN+rVV10 relaxation, perturbation theory with a field and Allen–Feldman sums in our DFT code (100 atoms): 895 s on 16 vCPUs (AMD EPYC)."]}